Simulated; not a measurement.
{"formula": "ZnSe", "space_group": "P6_3mc", "property": "electric field gradients and quadrupole couplings", "method": {"name": "r²SCAN", "program": "dft", "known_error": "In our tests on 74 crystals, 83 quadrupole couplings of various elements lay typically 10% from the measured ones, and within 25% four times in five, though small ones can be far off."}, "notes": ["The gradients are for atoms at rest. Vzz is the tensor's principal value of largest size. A coupling is the size of eQVzz/h, for the isotope's tabulated quadrupole moment Q (Stone, IAEA, INDC(NDS)-0833, 2021).", "The remaining notes are on the crystal's structure and ground state.", "The gap in r²SCAN is typically 20 to 30% too narrow, by our tests."], "structure": {"cell": {"a": 4, "c": 6.57}, "sites": [["Zn", "2b", "1/3", "2/3", 0], ["Se", "2b", "1/3", "2/3", 0.374]], "relaxed_in": "r²SCAN", "starting_structure": "a measured one from the Crystallography Open Database"}, "values": {"sites": {"Zn": {"Vzz_1e21_V_per_m2": 0.022, "asymmetry": 0.0, "Vzz_axis": "along c (towards a neighbouring Se)", "isotope": "67Zn", "quadrupole_coupling_size_MHz": 0.066, "highest_NQR_line_MHz": 0.02}, "Se": {"Vzz_1e21_V_per_m2": 0.69, "asymmetry": 0.0}}}, "ground_state": {"method": "r²SCAN", "program": "dft", "energy_above_hull_meV_per_atom": 0, "magnetic_order": "none"}, "run_times": {"this_property": ["r²SCAN single point with electric field gradients (4 atoms, 486 k-points): 4 s on 4 vCPUs (AMD EPYC)."]}}